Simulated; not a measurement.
{"formula": "Ba2GdFeO6", "space_group": "Fm-3m", "property": "effective masses", "method": {"name": "r²SCAN+U without spin–orbit coupling or phonons, as the bare bands' conductivity masses, averaged over each edge's carriers at 300 K", "program": "The DFT code and BoltzTraP2 26.3.1", "known_error": "We have no test on magnets, whose masses depend strongly on the functional and the U."}, "notes": ["The distance to the next band is the least at one k-point, among the states within 0.1 eV of the edge.", "The masses are averaged over magnetic domains.", "Spin–orbit coupling on its heavy atoms can change the masses markedly.", "The moments are held in their order, which a real crystal may have lost at 300 K. Another order, even of nearly the same energy, can halve or double a heavy mass.", "These masses can depend strongly on the U, and with the same U two codes differed by a quarter in one of our tests. Real carriers in such a crystal may hop as small polarons, which are left out.", "The remaining notes are on the crystal's structure and ground state.", "In our tests on oxides, the gap in r²SCAN with a U missed measured ones by 0.5 eV on average, and was about as often too wide as too narrow.", "r²SCAN+U can choose the wrong magnetic order, or give one to a crystal that really has none."], "caution": "Some of these results are doubtful; see the notes after them.", "values": {"electron_mass_mₑ": 0.34, "electron_density_of_states_mass_mₑ": 1.1, "effective_density_of_conduction_states_at_300_K_per_cm3": 2.9e+19, "distance_to_the_next_conduction_band_of_its_spin_eV": 0.09, "hole_mass_mₑ": 2.5, "hole_density_of_states_mass_mₑ": 4.9, "effective_density_of_valence_states_at_300_K_per_cm3": 2.7e+20, "distance_to_the_next_valence_band_of_its_spin_eV": 0.0}, "structure": {"cell": {"a": 8.251}, "sites": [["Ba", "8c", 0.25, 0.25, 0.25], ["Gd", "4a", 0, 0, 0], ["Fe", "4b", 0.5, 0.5, 0.5], ["O", "24e", 0.272, 0, 0]], "relaxed_in": "r²SCAN+U (U = 2.5 eV on Fe)", "starting_structure": "a calculated one from the Alexandria database"}, "ground_state": {"method": "r²SCAN+U", "program": "dft", "energy_above_hull_meV_per_atom": 14, "magnetic_order": "antiferromagnetic"}, "notes_on_the_results": {"notes": ["The gap of these bands, 0.85 eV, is well under HSE06's, 1.87, but HSE06 can overstate the gaps of such compounds, so either may be the nearer.", "The magnetic cell is twice as large as the crystal's primitive cell. That folds the bands, so the next band can be the same one, brought from another wavevector."]}, "run_times": {"this_property": ["r²SCAN+U single point with band energies, 7 runs (20 atoms, 216 k-points, spin-polarised): from 8 s (bands at 2 k-points) to 64 s (bands at 197 k-points) on 16 vCPUs, summing to 4.5 min.", "BoltzTraP2, band interpolation and Boltzmann transport (20 atoms, 20 bands, 675 irreducible k-points): 28 s on 4 vCPUs (AMD EPYC).", "Together these used 74 vCPU-minutes."]}}